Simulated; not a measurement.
{"formula": "Y2Mo4O15", "space_group": "P2_1/c", "property": "large polarons", "method": {"name": "r²SCAN, by Fröhlich's model and Feynman's solution of it, from the band masses, the Born charges and the vibrations at Γ", "program": "dft", "known_error": "In our tests on six simple semiconductors and halides, the electrons' coupling lay within 20% of the value that follows from measurements in five (listed by Devreese, arXiv:cond-mat/0004497) and was half of it in CuCl (whose measured phonon we took from memory), and holes, edges of d or f bands and compounds of Pb, Bi or Po weren't tested."}, "notes": ["Masses are in electron masses, at the polar phonons' energy from each band edge, and α is the Fröhlich coupling. The model leaves out short-range forces, which can trap a carrier whatever its α.", "Here k is in the reciprocal vectors of the cell that is given.", "The remaining notes are on the crystal's structure and ground state.", "In a wide-gap oxide of Ti, V, Nb, Ta, Mo or W, the gap in r²SCAN is typically 0 to 15% below the measured edge of absorption, by our tests."], "structure": {"cell": {"a": 6.819, "b": 9.604, "c": 10.588, "beta": 105.27}, "sites": [["Y", "4e", 0.2891, 0.023, 0.7246], ["Mo", "4e", 0.1197, 0.0962, 0.1551], ["Mo", "4e", 0.4196, 0.7434, 0.9893], ["O", "2a", 0, 0, 0], ["O", "4e", 0.0523, 0.0292, 0.2913], ["O", "4e", 0.1107, 0.2227, 0.6461], ["O", "4e", 0.2558, 0.6352, 0.3843], ["O", "4e", 0.2815, 0.6528, 0.0821], ["O", "4e", 0.3768, 0.0567, 0.1812], ["O", "4e", 0.3801, 0.168, 0.9006], ["O", "4e", 0.4791, 0.1267, 0.604]], "relaxed_in": "r²SCAN", "starting_structure": "a measured one from the Crystallography Open Database"}, "values": {"electron_frohlich_coupling": 4.79, "electron_polaron_binding_meV": 300, "electron_polaron_mass_m_e": 14, "hole_frohlich_coupling": null, "hole_polaron_binding_meV": null, "hole_polaron_mass_m_e": null, "mean_longitudinal_polar_phonon_meV": 59}, "ground_state": {"method": "r²SCAN", "program": "dft", "energy_above_hull_meV_per_atom": 0, "magnetic_order": "none"}, "notes_on_the_results": {"notes": ["ε∞ is 3.41 and ε₀ is 8.70, and 1/ε∞ − 1/ε₀, as a mean over directions, is 0.178. The longitudinal polar modes that screen most lie between 27 and 123 meV. One mean stands for them only roughly.", "Electrons, at Γ: the conductivity mass is 3.8, and α uses ⟨√m⟩² = 2.8. Summed over the polar modes, α is 4.79, and with a mean phonon of 58 meV the length √(ħ/2mω) is 4.9 Å. The polaron is bound by 300 meV, and its mass is 14. So heavy a carrier, with so short a length, may really be a small polaron, which this model doesn't describe. Another valley at the zone-boundary point k = (0.5, 0, 0), 0.06 eV further from the gap, is left out.", "Holes, at the zone-boundary point k = (0.5, 0, 0): by our interpolation, one of their bands is flat, or curves the other way, in some direction, so no mass is given, and the model isn't applied.", "Each band within 0.12 eV of an edge is calculated out to 0.4 Å⁻¹ from it, and interpolated smoothly between the calculated directions. The conductivity mass is from the carriers' mean squared speed in those bands, by Boltzmann's weights. Their kT is set to two fifths of the phonons' energy, so that a parabolic band's current would be carried at that energy.", "For the coupling and the range of masses, a band is taken as a parabola in each direction, which understates α and the polaron's mass where it flattens further out. Where it doesn't reach the phonons' energy, the parabola is fitted where it comes nearest to that, and is rough. In the coupling, a split-off band counts by its Boltzmann factor at 300 K, or is left out if it's over 0.04 eV away and flat in some direction. A polaron's mass is the conductivity mass times the factor that Feynman's whole solution gives for the ellipsoid that best fits its band."]}, "run_times": {"this_property": ["r²SCAN DFPT Γ-point phonons, permittivity and Born charges with their ground state (42 atoms, 20 k-points): 34 min on 16 vCPUs (AMD EPYC).", "r²SCAN single point with band energies, 7 runs (42 atoms, 20 k-points): from 12 s (bands at 15 k-points) to 90 s (bands at 105 k-points) on 16 vCPUs, summing to 3.6 min.", "Together these used 10 vCPU-hours."]}}